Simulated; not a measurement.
{"material": "amorphous SiO₂/largely crystalline HfO₂ with an oxide layer of 75% Dy and 25% Sr", "family": "dipole layers between amorphous silica and largely crystalline hafnia", "design": {"dopant": "Dy", "codopant": "Sr", "share": 25}, "added_cations_1e14_per_cm2": {"Dy": 5.44, "Sr": 1.81}, "method": "Learned potentials made this structure. NEP89 quenched the two films, and PET-MAD relaxed them, and then, with every mass set to 25 u, melted the middle of the stack at 5000 K, held it at 3200 K for 4.5 ps, cooled it to 1400 K in 9 ps and then to 100 K, and relaxed it. r²SCAN in our DFT code at 500 eV (PAW, Γ point, dipole correction) then relaxed it for up to 12 steps, towards 0.12 eV/Å. Atoms tagged 0 stayed where the potentials put them, and those tagged 2 moved as one body. The undoped stacks' and crystalline oxides' values were calculated beforehand in our DFT code, with the same PAW files. A threshold shift is the vacuum step of a blank, which is the same stack with a layer of HfO₂, less this stack's. The learned potential is poor for open 4f shells, so it melted Y in place of Dy, and only the DFT relaxation tells the two apart. There Dy is trivalent, with its 4f electrons held in the core, so their levels are left out of the gap.", "check_against_measurements": "This method missed its check: for six elements, differences between mean shifts were 0.32 V off, where 0.25 was allowed and predicting no change gives 0.44. That supports a large change's direction, and not its size. The other quantities are unchecked. Measured with Dy alone, in other stacks: about −0.25 V from a 1 nm cap, of which an unknown share reached the interface (Van Elshocht et al., Journal of Vacuum Science and Technology B 27, 209, 2009). Measured with Sr alone, in other stacks: the most negative of five caps of unknown dose (Kirsch et al., Applied Physics Letters, 2008), whose shifts were 0.25 to 0.6 V in size (Sivasubramani et al., VLSI Symposium 2007).", "limits": "There is no silicon channel, gate metal or fixed charge, and the layer was put at the interface by hand. The potentials have no explicit long-range electrostatics. PET-MAD's energies favour large dipoles more than r²SCAN's do, so it probably exaggerates differences between layers. The slab's free faces can set its gap. The melt's height is fixed by an assumed volume for each oxide, which the added thickness mostly repeats.", "note": "This is one small glass. Its step scatters from glass to glass by 0.6 to 1.2 V, depending on the layer, so only the mean of many is a prediction. A state's shares are as our DFT code divides it among the atoms, and another division would give other shares.", "caution": "Some of these results are doubtful; see the notes after them.", "zero_of_the_shifts": "The blank only adds HfO₂ to HfO₂, which should shift nothing, yet its vacuum step lies 0.26 ± 0.05 V from that of the stack with no layer, for an unknown cause. So the zero of these shifts is unsure by about that much, and those from the blank were mostly more negative than the measured ones.", "threshold_shift_of_all_cells_V": {"mean": -0.654, "standard_error": 0.077, "cells": 128, "mean_from_the_stack_with_no_layer": -0.39}, "r2SCAN": {"vacuum_step_hafnia_less_silica_eV": -1.878, "slab_gap_eV": 3.536, "highest_filled_state_shares": {"Si": 0.0, "O": 0.94, "Hf": 0.05, "Dy": 0.01, "Sr": 0.0}, "lowest_empty_state_shares": {"Si": 0.0, "O": 0.4, "Hf": 0.6, "Dy": 0.0, "Sr": 0.0}, "threshold_shift_V": 0.046, "largest_force_left_eV_per_angstrom": 0.651, "dopants": {"Dy": {"effective_coordination_number": 4.76, "oxygen_bond_angstrom": 2.24, "share_of_its_oxygens_on_Si": 0.44, "share_of_its_oxygens_on_Hf": 0.64}, "Sr": {"effective_coordination_number": 7.03, "oxygen_bond_angstrom": 2.602, "share_of_its_oxygens_on_Si": 0.57, "share_of_its_oxygens_on_Hf": 0.57}}, "Si_O_Si_bridges": 42, "oxygens_on_one_Si": 12, "O_O_bonds": 0}, "structure_from_the_learned_potentials": {"cell_angstrom": [10.5, 10.5, 29.0], "elements": "Si O O O O Si O Si O O O O O O O O Si O O O O Si Si O Si Si Si Si O O O O O O O O O Si O O O Si Si O O O Si O Si Si Si Si O O Si O O O O O O O Si Si O O Si Si O Si O O Hf O O O Hf O O Hf O Hf Hf Hf O O O Hf Hf Hf O O O O O O O O O O O Hf O Hf Hf O O O Hf Hf O Hf O Hf O O O O O Hf Hf O O O O O Hf O O O O Hf Hf O Hf O O O O O O O Hf Hf Dy O O O Dy O Sr Dy Sr O O O Dy O O O Dy O Dy", "tags": "1111100110011010000000000111011101111111110010011001101101101011000000012121111111212112121212121221222211211111112122222122211122122111222212221111111111111111111", "positions_angstrom": [[2.563, 10.349, 10.993], [8.949, 6.056, 10.868], [9.375, 9.653, 12.939], [2.309, 9.108, 12.004], [4.996, 10.419, 13.424], [8.188, 0.898, 6.694], [1.486, 5.811, 5.046], [4.242, 0.296, 14.826], [8.632, 7.227, 13.338], [5.612, 6.841, 7.042], [10.018, 4.666, 8.305], [8.401, 3.469, 10.076], [9.869, 4.991, 13.089], [2.063, 1.444, 7.666], [8.722, 9.221, 10.309], [3.98, 1.221, 5.717], [5.26, 0.381, 6.288], [0.76, 6.857, 7.361], [5.217, 0.581, 7.888], [10.128, 4.132, 5.798], [8.543, 2.496, 7.021], [6.962, 6.324, 7.841], [1.515, 7.2, 5.955], [6.756, 0.891, 5.882], [4.861, 9.972, 8.996], [2.136, 7.526, 12.388], [9.611, 2.425, 10.39], [8.754, 8.648, 14.156], [9.312, 0.175, 5.72], [3.64, 4.044, 10.653], [0.534, 7.184, 12.167], [3.028, 6.646, 11.357], [3.102, 7.544, 6.168], [9.13, 1.171, 11.291], [4.019, 10.474, 10.282], [5.435, 0.914, 15.719], [6.247, 9.388, 9.562], [0.482, 3.829, 12.811], [1.484, 10.263, 9.81], [10.39, 1.764, 9.116], [6.822, 5.532, 9.284], [6.244, 0.863, 12.919], [1.259, 4.335, 5.759], [4.125, 8.691, 8.303], [1.518, 5.492, 9.689], [7.865, 5.227, 6.975], [2.407, 1.551, 6.035], [7.244, 4.43, 19.044], [9.613, 6.417, 12.302], [0.943, 5.465, 8.182], [9.067, 4.085, 7.054], [7.735, 9.155, 9.0], [5.627, 2.287, 12.457], [0.387, 9.993, 7.585], [8.576, 10.201, 11.597], [0.147, 3.158, 11.377], [1.448, 0.438, 5.339], [7.008, 10.38, 11.904], [2.274, 1.13, 11.897], [7.754, 7.709, 8.273], [7.39, 1.48, 13.946], [8.077, 10.421, 8.04], [7.741, 4.951, 10.522], [2.558, 5.165, 10.896], [0.643, 8.482, 5.402], [5.111, 9.277, 5.963], [0.287, 9.986, 5.961], [4.492, 8.036, 6.846], [2.027, 2.975, 5.302], [0.948, 0.635, 8.586], [1.867, 4.512, 7.262], [1.922, 4.541, 12.396], [8.452, 9.734, 22.416], [8.713, 2.535, 20.283], [4.571, 9.727, 23.902], [3.376, 2.968, 20.304], [0.392, 1.16, 20.013], [9.503, 0.748, 15.657], [7.787, 9.976, 17.534], [2.174, 4.334, 19.062], [3.87, 9.692, 20.29], [2.867, 9.825, 17.826], [0.617, 0.972, 23.513], [4.06, 7.731, 19.718], [7.337, 0.985, 22.133], [9.566, 4.366, 17.721], [7.815, 6.426, 17.11], [5.868, 0.98, 23.526], [7.479, 4.439, 16.947], [3.209, 6.218, 22.422], [4.313, 8.215, 17.787], [1.762, 9.72, 23.94], [5.814, 6.639, 19.696], [4.571, 6.222, 23.904], [3.269, 5.983, 20.315], [1.763, 6.217, 23.941], [2.143, 0.802, 19.167], [7.016, 6.234, 23.954], [1.766, 2.719, 23.94], [2.1, 8.216, 19.06], [4.621, 4.478, 21.939], [0.619, 7.971, 23.517], [4.617, 0.975, 21.941], [0.618, 4.47, 23.516], [4.192, 1.175, 19.824], [4.301, 0.701, 17.918], [4.574, 2.73, 23.896], [5.974, 2.092, 19.679], [7.388, 0.616, 15.847], [0.341, 7.775, 19.948], [1.792, 3.496, 17.304], [7.688, 1.146, 19.126], [9.818, 8.045, 18.196], [9.447, 4.478, 19.721], [9.864, 0.984, 21.929], [7.868, 9.879, 20.144], [9.868, 7.979, 21.934], [4.621, 7.97, 21.944], [9.821, 9.734, 23.887], [5.868, 4.48, 23.528], [8.454, 6.234, 22.422], [4.259, 4.496, 18.322], [7.339, 7.982, 22.136], [7.017, 2.731, 23.948], [7.014, 9.731, 23.946], [9.815, 1.071, 18.329], [5.426, 4.609, 19.855], [0.236, 9.698, 20.222], [2.09, 0.97, 22.125], [9.822, 6.228, 23.895], [0.678, 5.738, 19.351], [8.452, 2.734, 22.418], [3.207, 9.721, 22.423], [7.53, 2.179, 17.232], [9.9, 9.855, 17.107], [1.748, 6.578, 16.558], [9.866, 4.482, 21.933], [2.095, 7.969, 22.132], [7.339, 4.487, 22.138], [2.091, 4.47, 22.127], [0.689, 3.215, 19.892], [9.825, 2.73, 23.889], [5.87, 7.977, 23.531], [3.207, 2.722, 22.418], [7.557, 7.805, 18.858], [8.754, 4.061, 15.393], [9.836, 8.446, 15.391], [6.02, 4.254, 15.531], [10.353, 2.771, 16.348], [7.442, 9.308, 14.772], [4.124, 2.859, 16.535], [3.538, 2.734, 12.37], [1.059, 0.27, 14.033], [2.635, 7.318, 13.872], [8.809, 6.412, 20.255], [3.502, 9.558, 15.575], [3.49, 7.294, 15.794], [3.228, 1.543, 14.533], [6.982, 4.759, 11.911], [1.28, 10.227, 16.712], [10.161, 6.421, 16.655], [0.619, 2.848, 14.07], [7.232, 3.744, 13.753]]}, "structure_after_r2SCAN": {"cell_angstrom": [10.5, 10.5, 29.0], "elements": "Si O O O O Si O Si O O O O O O O O Si O O O O Si Si O Si Si Si Si O O O O O O O O O Si O O O Si Si O O O Si O Si Si Si Si O O Si O O O O O O O Si Si O O Si Si O Si O O Hf O O O Hf O O Hf O Hf Hf Hf O O O Hf Hf Hf O O O O O O O O O O O Hf O Hf Hf O O O Hf Hf O Hf O Hf O O O O O Hf Hf O O O O O Hf O O O O Hf Hf O Hf O O O O O O O Hf Hf Dy O O O Dy O Sr Dy Sr O O O Dy O O O Dy O Dy", "tags": "1111100110011010000000000111011101111111110010011001101101101011000000012121111111212112121212121221222211211111112122222122211122122111222212221111111111111111111", "positions_angstrom": [[2.543, 10.389, 10.968], [8.969, 6.154, 10.818], [9.355, 9.803, 12.873], [2.324, 9.237, 12.089], [4.965, 10.5, 13.267], [8.188, 0.898, 6.694], [1.486, 5.811, 5.046], [4.208, 0.473, 14.638], [8.66, 7.377, 13.309], [5.612, 6.841, 7.042], [10.018, 4.666, 8.305], [8.402, 3.542, 10.052], [9.962, 5.175, 13.042], [2.063, 1.444, 7.666], [8.745, 9.269, 10.282], [3.98, 1.221, 5.717], [5.26, 0.381, 6.288], [0.76, 6.857, 7.361], [5.217, 0.581, 7.888], [10.128, 4.132, 5.798], [8.543, 2.496, 7.021], [6.962, 6.324, 7.841], [1.515, 7.2, 5.955], [6.756, 0.891, 5.882], [4.861, 9.972, 8.996], [2.098, 7.652, 12.429], [9.637, 2.516, 10.336], [8.801, 8.809, 14.116], [9.312, 0.175, 5.72], [3.723, 4.253, 10.583], [0.517, 7.362, 12.088], [3.029, 6.804, 11.4], [3.102, 7.544, 6.168], [9.164, 1.27, 11.241], [4.007, 10.499, 10.266], [5.4, 1.123, 15.495], [6.241, 9.366, 9.547], [0.504, 3.981, 12.71], [1.478, 10.216, 9.781], [10.415, 1.8, 9.089], [6.807, 5.552, 9.266], [6.2, 0.953, 12.749], [1.259, 4.335, 5.759], [4.125, 8.691, 8.303], [1.539, 5.6, 9.669], [7.865, 5.227, 6.975], [2.407, 1.551, 6.035], [7.188, 4.922, 18.722], [9.614, 6.566, 12.251], [0.943, 5.465, 8.182], [9.067, 4.085, 7.054], [7.735, 9.155, 8.994], [5.566, 2.373, 12.289], [0.387, 9.993, 7.585], [8.576, 10.308, 11.52], [0.165, 3.313, 11.279], [1.448, 0.438, 5.339], [6.993, 10.495, 11.741], [2.182, 1.232, 11.74], [7.754, 7.709, 8.273], [7.355, 1.576, 13.751], [8.077, 10.421, 8.04], [7.77, 5.038, 10.483], [2.61, 5.33, 10.859], [0.643, 8.482, 5.402], [5.111, 9.277, 5.963], [0.287, 9.986, 5.961], [4.492, 8.036, 6.846], [2.027, 2.975, 5.302], [0.948, 0.635, 8.586], [1.867, 4.512, 7.262], [1.968, 4.648, 12.322], [8.36, 10.322, 22.101], [8.627, 3.118, 20.009], [4.48, 10.315, 23.587], [3.312, 3.617, 19.945], [0.308, 1.829, 19.686], [9.427, 1.036, 15.574], [7.768, 10.323, 17.443], [2.112, 4.999, 18.485], [3.751, 10.248, 19.976], [2.85, 10.279, 17.609], [0.526, 1.561, 23.198], [4.044, 8.227, 19.504], [7.245, 1.573, 21.818], [9.506, 4.83, 17.372], [7.743, 6.802, 16.744], [5.777, 1.568, 23.211], [7.402, 4.816, 16.63], [3.117, 6.806, 22.107], [4.355, 8.674, 17.589], [1.671, 10.308, 23.625], [5.721, 7.059, 19.464], [4.48, 6.81, 23.588], [3.096, 6.572, 20.008], [1.672, 6.806, 23.626], [2.06, 1.372, 18.933], [6.925, 6.822, 23.639], [1.675, 3.307, 23.624], [2.034, 8.732, 18.802], [4.53, 5.066, 21.623], [0.528, 8.559, 23.202], [4.526, 1.563, 21.626], [0.527, 5.058, 23.201], [4.049, 1.759, 19.544], [4.268, 1.191, 17.695], [4.483, 3.318, 23.58], [5.844, 2.76, 19.465], [7.375, 0.821, 15.684], [0.245, 8.289, 19.644], [1.747, 3.798, 16.961], [7.566, 1.728, 18.906], [9.7, 8.357, 17.908], [9.336, 5.024, 19.385], [9.773, 1.573, 21.614], [7.842, 10.519, 19.984], [9.777, 8.567, 21.618], [4.53, 8.558, 21.629], [9.73, 10.322, 23.572], [5.776, 5.068, 23.213], [8.363, 6.822, 22.107], [4.22, 5.034, 17.938], [7.248, 8.57, 21.821], [6.926, 3.319, 23.633], [6.922, 10.319, 23.63], [9.685, 1.799, 18.044], [5.32, 4.972, 19.544], [-0.005, 10.26, 19.266], [1.999, 1.558, 21.81], [9.731, 6.816, 23.58], [0.501, 6.324, 18.96], [8.361, 3.322, 22.102], [3.116, 10.309, 22.108], [7.284, 2.513, 17.006], [9.895, 10.325, 17.238], [2.016, 6.548, 16.817], [9.774, 5.07, 21.617], [2.003, 8.557, 21.817], [7.247, 5.075, 21.822], [1.999, 5.058, 21.812], [0.632, 3.821, 19.502], [9.733, 3.318, 23.574], [5.778, 8.566, 23.216], [3.115, 3.31, 22.103], [7.436, 8.131, 18.413], [8.564, 4.138, 15.124], [9.973, 8.716, 15.263], [5.87, 4.642, 15.299], [10.264, 3.074, 16.102], [7.477, 9.454, 14.74], [4.076, 3.188, 16.213], [3.476, 2.8, 12.179], [0.977, 0.416, 14.0], [2.474, 7.395, 13.962], [8.696, 6.942, 19.965], [3.424, 9.78, 15.432], [3.584, 7.461, 15.778], [3.209, 1.72, 14.313], [6.986, 4.922, 11.851], [1.233, 10.683, 16.564], [10.313, 6.804, 16.522], [0.618, 2.991, 13.954], [7.01, 3.816, 13.603]]}, "notes_on_the_results": {"known_limit": "Where our DFT code holds a lanthanide's 4f shell in the core, it uses pslibrary's PAW files with an added f projector. That projector was set by agreement with VASP, so a repeat in VASP isn't wholly independent. "}, "run_times": ["melt and quench of 2 cells with the learned potential PET-MAD, 64 runs (163 atoms): 3,008 to 5,317 s each on 4 vCPUs (AMD EPYC, Intel Xeon).", "r²SCAN relaxation in our DFT code, 128 runs (163 atoms): 132 to 800 s each on 16 vCPUs (AMD EPYC, Intel Xeon).", "HSE06 single point in our DFT code, 4 runs (163 atoms): 485 to 1,202 s each on 16 vCPUs (AMD EPYC, Intel Xeon)."]}